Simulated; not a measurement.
{"formula": "Pu2O2Te", "space_group": "I4/mmm", "property": "magnetic ground state among collinear orders", "method": {"name": "r²SCAN", "program": "dft", "known_error": "On compounds of Ce, Yb and the actinides in our tests, it told rightly whether a magnet has a net moment or is an antiferromagnet in 29 of 41, and gave moments to 30 of 43 that have no magnetic order."}, "notes": ["The moments are spins alone, and a site's is that within a sphere whose radius is about 0.4 of its atom's shortest bond.", "The values with spin–orbit coupling rest on a further run, with no atom moved and the spins started along c. All the others leave it out. A small change in an actinide's spin doesn't show that the coupling matters little.", "The polarisation is averaged over about 0.1 eV.", "A partly filled 5f shell has several states in r²SCAN, and a calculation can end in one that is up to 0.1 eV per atom above the lowest, with another gap and another ranking of the magnetic orders. In our tests, r²SCAN's volumes for metals with moments on plutonium ran from 6% too small to 10% too large.", "The moments on plutonium are the spins alone, without the orbital moment, which opposes the spin and is usually as large or larger. The real moments on plutonium, and their order, may be quite different, and in many such metals they vanish. With five 5f electrons plutonium's real moment is about 1 μB at most, and with six it is zero, so a larger spin here doesn't mean a larger real moment.", "Without a U, r²SCAN can turn an insulating oxide or halide with moments into a metal.", "r²SCAN can give a metal moments that are too large, or that the real one lacks, and can choose the wrong order."], "caution": "Some of these results are doubtful; see the notes after them.", "values": {"magnetic_order": "ferromagnetic", "kind_of_order_is_decided_in_this_method": false, "net_moment_μB_per_formula_unit": 10.0, "magnetisation_T": 1.15, "site_moments_μB": {"Pu": 4.35, "O": -0.04, "Te": -0.08}, "spin_polarisation_at_fermi_level_percent": 100, "whole_band_gap_of_the_insulating_spin_eV": 2.5, "with_spin_orbit": {"sizes_of_spin_moments_μB": {"Pu": 4.17}, "net_spin_moment_μB_per_formula_unit": 9.68}, "without_it_on_the_same_k_points": {"sizes_of_spin_moments_μB": {"Pu": 4.35}, "net_spin_moment_μB_per_formula_unit": 10.0}, "list_of_orders_from_another_structure_or_filling": [{"order": "spins opposed in half of the Pu–Pu pairs at 3.70 Å, none at 4.04 Å and all at 6.95 Å", "energy_meV_per_magnetic_atom": -136}, {"order": "spins opposed in half of the Pu–Pu pairs at 3.70 Å, all at 4.04 Å and none at 6.95 Å", "energy_meV_per_magnetic_atom": -127}, {"order": "spins opposed in half of the Pu–Pu pairs at 3.70 Å, all at 4.04 Å and all at 6.95 Å", "energy_meV_per_magnetic_atom": -88}, {"order": "spins opposed in half of the Pu–Pu pairs at 3.70 Å, none at 4.04 Å and none at 6.95 Å", "energy_meV_per_magnetic_atom": -81}, {"order": "parallel spins", "energy_meV_per_magnetic_atom": 0}]}, "structure": {"cell": {"a": 3.998, "c": 12.718}, "sites": [["Pu", "4e", 0, 0, 0.3445], ["O", "4d", 0, 0.5, 0.25], ["Te", "2a", 0, 0, 0]], "relaxed_in": "r²SCAN", "starting_structure": "a calculated one from the Materials Project"}, "ground_state": {"method": "r²SCAN", "program": "dft", "energy_above_hull_meV_per_atom": 0}, "notes_on_the_results": {"notes": ["Opposed spins lay about as low or lower in the rougher runs, and that order may not have been relaxed in the structure by which parallel spins then gained, so the kind of order isn't decided.", "By their coarse meshes of k-points, the list's energies can be several meV off.", "The pairs that Te bridges at over 140° are Pu–Te–Pu at 6.90 Å (180°).", "This is the lowest state found from 12 collinear starts. The list's distances and energies, per Pu, are from rougher runs with fewer k-points, on the structure to which parallel spins first relaxed. With the two compared states relaxed and with the full k-points, the best other state lies 19.7 meV per Pu higher. The list leaves out further states, from +52 up.", "Parallel spins gain 161 meV per Pu on leaving the crystal's symmetry, under which the electrons share a degenerate level's orbitals equally. That comes from filling some of those orbitals rather than others, together with the distortion, and mostly from the filling if the atoms hardly move.", "Spin–orbit coupling, which the search of orders leaves out, splits an f shell's levels by itself, so the real crystal may gain nothing by distorting.", "A distortion to a lower symmetry strains the crystal by up to 0.5% and shifts atoms by up to 0.04 Å, which is averaged out in the structure that is given. Before that averaging, Pu has 4 O (1 at 2.32, 2 at 2.33 and 1 at 2.35 Å).", "The list is from before parallel spins gained 161 meV per Pu, so its differences hold much of that gain, and aren't couplings of the spins.", "It is a half-metal, with its gap in the minority spin. DFT can miss strong correlation in the 5f bands of plutonium, so the real states at the Fermi level may be quite different."]}}